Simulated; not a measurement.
{"formula": "La7Ir2Sn2", "space_group": "Imm2", "property": "Mössbauer parameters", "of": {"nucleus": "119Sn"}, "method": {"name": "r²SCAN", "program": "dft", "known_error": "In our tests its isomer shifts missed 27 measured ones by 0.12 mm/s on average, and its splittings were typically a quarter off, and too large for tin(II)."}, "notes": ["The parameters are for atoms at rest. Velocities are for the γ ray of 23.87 keV. The splitting has the sign of eQVzz, for the excited level's tabulated quadrupole moment Q of −132 mb (Stone, IAEA, INDC(NDS)-0833, 2021).", "The hyperfine field rests on the calculated magnetic order, leaves out its orbital and dipolar parts, and isn't given as a value. At Sb in Pd₂MnSb it was 15% too large (Phys. Rev. C 13, OSTI 7362589).", "The isomer shift is against CaSnO₃ or SnO₂, from the density at the nucleus by a straight line that is fitted to the measured shifts of 27 sites. How well it ranks similar crystals hasn't been tested.", "Spin–orbit coupling is left out, which can move the gradients at and beside Ir and Sn. In our tests it moved some heavy elements' by next to nothing, and Bi's in Bi₂Se₃ by over half.", "The gradients are those of the magnetic state, whose order, uneven filling of the orbitals or slight distortion can give a site a gradient or an asymmetry that the structure's symmetry forbids."], "caution": "The crystal's structure or ground state is in some doubt; see the notes after the results.", "values": {"sites": {"Sn": {"isomer_shift_mm_per_s": 1.9, "quadrupole_splitting_mm_per_s": 0.57, "Vzz_1e21_V_per_m2": -6.28, "asymmetry": 0.74, "Vzz_axis": "at 51° to its shortest bond (to La)", "contact_hyperfine_field_T": null}}}, "structure": {"cell": {"a": 4.521, "b": 15.117, "c": 10.04}, "sites": [["La", "2a", 0, 0, 0], ["La", "4d", 0, 0.1013, 0.4101], ["La", "4d", 0, 0.33, 0.6504], ["La", "4d", 0, 0.3775, 0.2222], ["Ir", "2a", 0, 0, 0.6719], ["Ir", "2b", 0, 0.5, 0.7253], ["Sn", "4d", 0, 0.2286, 0.9377]], "relaxed_in": "r²SCAN", "starting_structure": "a calculated one from the Alexandria database"}, "ground_state": {"method": "r²SCAN", "program": "dft", "energy_above_hull_meV_per_atom": 96, "magnetic_order": "ferromagnetic"}, "notes_on_the_results": {"notes": ["At Sn the calculation gives a contact hyperfine field of −0.7 T, counted as positive along the crystal's net spin moment.", "By Löwdin's projections, Sn's valence shell holds 1.38 s and 3.14 p electrons, of which the p orbital along the axis of Vzz holds 1.07 electrons, and the two across it 1.04 each on average. These counts move charge from anions to cations, so they compare only between sites with like neighbours, and to about 0.03 electron. In our tests an imbalance of under 0.2 electron followed the gradient poorly. In a few test crystals an s electron was worth about +3.6 mm/s of shift, and a p electron −0.4.", "The remaining notes are on the crystal's structure and ground state.", "DFT often gives a metal weak moments that the real one lacks, so this one's may not be real."]}, "run_times": {"this_property": ["r²SCAN single point with electric field gradients, 2 runs (11 atoms, spin-polarised): 7.3 min (288 k-points) and 23 min (675 k-points) on 16 vCPUs (Intel Xeon).", "r²SCAN single point (11 atoms, 288 k-points, spin-polarised): 4.6 min on 16 vCPUs (AMD EPYC).", "Together these used 9.2 vCPU-hours."]}}